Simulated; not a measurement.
{"formula": "RbNa2Te2", "space_group": "P2_1/m", "property": "plasma frequency and Fermi velocity", "method": {"name": "r²SCAN+rVV10", "program": "The DFT code and BoltzTraP2 26.3.1", "known_error": "In our tests on 28 metals, its plasma frequencies missed the measured ones by 13% in the median and were mostly too high, most of all in the magnets Fe and FeSn, at 1.7 and 2.6 times the measured."}, "caution": "Some of these results are doubtful; see the notes after them.", "structure": {"cell": {"a": 5.235, "b": 5.593, "c": 12.319, "beta": 95.6}, "sites": [["Rb", "2e", 0.2052, 0.25, 0.2731], ["Na", "2e", 0.3562, 0.25, 0.8746], ["Na", "2e", 0.7501, 0.25, 0.4978], ["Te", "2e", 0.28, 0.25, 0.6295], ["Te", "2e", 0.8951, 0.25, 0.0015]], "relaxed_in": "r²SCAN+rVV10", "starting_structure": "a calculated one from the Alexandria database"}, "values": {"plasma_frequency_eV": null, "rms_fermi_velocity_1e5_m_per_s": null, "resistivity_times_mean_free_path_1e-16_ohm_m2": null}, "ground_state": {"method": "r²SCAN+rVV10", "program": "dft", "energy_above_hull_meV_per_atom": 62, "magnetic_order": "none"}, "notes_on_the_results": {"notes": ["The sums over the Fermi surface are at 300 K, without spin–orbit coupling. The plasma frequency is Drude's, unscreened. All electrons are taken to have one mean free path λ, which isn't calculated. Correlations that make electrons heavier are left out. The figures below failed a check, so they are only a guide, and aren't given as values.", "The plasma frequency is 3.88 eV along b, 0.48 along a and 0.15 normal to the ab plane, with a root mean square of 2.26. The root-mean-square velocity is 12.1 × 10⁵ m/s. On their own k-mesh, these sums have 0.048 states per eV and atom at the Fermi level.", "The resistivity times λ is 42.5 × 10⁻¹⁶ Ω m² along b, 1800 along a and 22000 normal to the ab plane, with a harmonic mean of 124. A product of over 999 isn't given as a value, since it is only rough, and the k-mesh's noise can make it far too low.", "A plasma frequency under 0.2 eV may be mostly the k-mesh's noise.", "These figures fail our check of the slopes at some points, where the interpolated ones are about 10% too steep."]}, "run_times": {"this_property": ["r²SCAN+rVV10 single point with band energies, 15 runs (10 atoms, 120 k-points): from 15 s (bands at 66 k-points) to 3.3 min (bands at 2,372 k-points) on 16 vCPUs, summing to 15 min.", "BoltzTraP2, band interpolation and Boltzmann transport, 4 runs (10 atoms, 2 bands): from 2 s (66 irreducible k-points) to 6 s (1,224 irreducible k-points) on 4 vCPUs (Intel Xeon), summing to 13 s.", "BoltzTraP2, band interpolation and Boltzmann transport, 2 runs (10 atoms, 2 bands): 31 s (3,427 irreducible k-points) and 4.3 min (9,488 irreducible k-points) on 32 vCPUs (AMD EPYC).", "Together these used 6.5 vCPU-hours."]}}